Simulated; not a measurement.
{"formula": "Ni6RuPt5", "space_group": "Immm", "property": "magnetocrystalline anisotropy and orbital moments", "method": {"name": "r²SCAN with spin–orbit coupling, in the projected form, by second variation, summed by tetrahedra, without the spins' canting", "program": "dft", "known_error": "On 20 ferromagnetic metals in our tests, given their measured structures and orders, it had the measured easy direction for 16 and the anisotropy constant within a factor of two for 10, but another order can reverse its sign. r²SCAN has no unique form for spins that can tilt. On 60 random magnets with small cells, in the DFT code but with smearing, older PAW data and coarser k-meshes, the spin–orbit part in its multicollinear form, which we trust less, differed from the projected form's by a median of 21%, and had the other sign for 6."}, "notes": ["The anisotropy field is 2K/M, the magnetic hardness is √(K/μ₀M²), and the bound on the energy product is for a coercivity as large as that field.", "With so heavy an element, second variation can be a third off a self-consistent result.", "The anisotropy is for 0 K, and includes the dipolar energy. We haven't tested the orbital moments against measurements.", "An element's sites are numbered as they come in the structure.", "The remaining notes are on the crystal's structure and ground state.", "The magnetic orders were compared without spin–orbit coupling, which is strong on Ru, and can change which is lowest.", "r²SCAN can give a metal moments that are too large, or that the real one lacks, and can choose the wrong order."], "values": {"anisotropy_constant_MJ_per_m3": 7.15, "anisotropy_energy_meV_per_magnetic_atom": 1.0, "easy_axis": "b", "hard_axis": "a", "direction_is_clear_of_the_k_point_error": true, "anisotropy_field_T": 27, "magnetic_hardness_parameter": 4.45, "bound_on_the_energy_product_kJ_per_m3": 90, "spin_magnetisation_T": 0.67, "orbital_moments_μB": {"spins along b": {"Ni1": 0.046, "Ni2": 0.056, "Ru": 0.102, "Pt1": 0.112, "Pt2": 0.07, "Pt3": 0.09}, "spins along c": {"Ni1": 0.022, "Ni2": 0.016, "Ru": 0.063, "Pt1": 0.13, "Pt2": 0.106, "Pt3": 0.115}}}, "structure": {"cell": {"a": 3.809, "b": 7.183, "c": 11.433}, "sites": [["Ni", "4g", 0, 0.2466, 0], ["Ni", "8l", 0, 0.2516, 0.3339], ["Ru", "2b", 0, 0.5, 0.5], ["Pt", "2c", 0.5, 0.5, 0], ["Pt", "4i", 0, 0, 0.1639], ["Pt", "4j", 0.5, 0, 0.3344]], "relaxed_in": "r²SCAN", "starting_structure": "a calculated one from the Alexandria database"}, "ground_state": {"method": "r²SCAN", "program": "dft", "energy_above_hull_meV_per_atom": 43, "magnetic_order": "ferromagnetic"}, "notes_on_the_results": {"notes": ["Spin–orbit coupling is added to the collinear state by second variation. In r²SCAN the spin moments within atomic spheres are Ni1 1.00, Ni2 0.97, Ru 1.63, Pt1 0.38, Pt2 0.39, Pt3 0.38 μB. The magnetic atoms are taken to be those of Ni1, Ni2 and Ru.", "The easiest direction is b. Spins along c cost 1.00 meV per magnetic atom more, and along a, the hardest, 1.20. The barrier between the first two is K = 7.15 MJ/m³, to within about 0.34 from the k-points and how they are summed.", "In meV per magnetic atom, the energy along c less that along b is made of +0.90 from spin–orbit coupling in second variation with smearing, +0.10 from removing the smearing and +0.00 from the dipolar fields between the atoms (without a sample's shape). Half the change in each element's spin–orbit energy is Ni +0.23, Ru +0.27, Pt +0.32. That splits what two elements cause together equally between them, and would add up to the first part if second order were exact.", "Orbital moments are means over a site's atoms, projected on orthogonalised (Löwdin) atomic orbitals, in second variation, and positive where parallel to the atom's spin.", "The dipolar part is summed over the spin density of the run without spin–orbit coupling. It leaves out each atom's field on itself, taking an atom to be all the points that lie nearest to it.", "In its projected form, r²SCAN sees the spin density only along the direction that is being tested, so a tilt of the spins away from that direction has no exchange field. Symmetry lets the spins cant when they lie along some of these directions. The projected form leaves out the energy of that canting, which can exceed the whole anisotropy, and reverse its sign.", "The finest k-mesh has 2,880 points. The directions' energies are summed on it by tetrahedra, which have no smearing but converge more slowly with the k-mesh. The density, the spin and orbital moments and the elements' shares have a Gaussian smearing of 0.1 eV. The PAW data and the cutoff, of 627 eV, are the defaults of the DFT code."]}, "run_times": {"this_property": ["r²SCAN single point (12 atoms, 360 k-points, spin-polarised): 40 s on 8 vCPUs (Intel Xeon).", "NumPy and SciPy, dipolar sum over the spin density: 5 s on 8 vCPUs (Intel Xeon).", "r²SCAN single point with force-theorem magnetic anisotropy, continued from the converged state (12 atoms, 360 k-points, 2,880-point k-mesh for the non-self-consistent bands, spin-polarised): 7.2 min on 8 vCPUs (Intel Xeon).", "Together these used 64 vCPU-minutes."]}}